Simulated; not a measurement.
{"formula": "InSb3S6", "space_group": "P2_1/m", "property": "spin–orbit splittings at the band edges", "method": {"name": "r²SCAN with spin–orbit coupling", "program": "dft", "known_error": "In our tests on 11 semiconductors with no atom heavier than tellurium, r²SCAN's split-off energies were typically 5% under the measured ones (in Carrier and Wei, arXiv:cond-mat/0403409), while its gaps are usually too narrow, and its spin splittings have had only one test against measurement (Sakano et al., arXiv:1205.3005)."}, "notes": ["The bands, and so the gap, were made self-consistent with spin–orbit coupling, with no atom moved.", "The crystal has an inversion, which with time reversal keeps every level twofold, so no band's spins are split.", "Coordinates of k are in the reciprocal axes of the conventional cell.", "The remaining notes are on the crystal's structure and ground state.", "The gap in r²SCAN+rVV10 is typically 20 to 30% too narrow, by our tests."], "structure": {"cell": {"a": 12.281, "b": 3.746, "c": 12.401, "beta": 104.09}, "sites": [["In", "2e", 0.055, 0.25, 0.2737], ["Sb", "2e", 0.2428, 0.25, 0.5917], ["Sb", "2e", 0.5589, 0.25, 0.1437], ["Sb", "2e", 0.8386, 0.25, 0.9449], ["S", "2e", 0.0228, 0.25, 0.8869], ["S", "2e", 0.2344, 0.25, 0.1989], ["S", "2e", 0.2786, 0.25, 0.8033], ["S", "2e", 0.5981, 0.25, 0.9575], ["S", "2e", 0.6254, 0.25, 0.4225], ["S", "2e", 0.9477, 0.25, 0.5994]], "relaxed_in": "r²SCAN+rVV10", "starting_structure": "a calculated one from the Alexandria database"}, "values": {"r²SCAN_gap_without_the_coupling_eV": 1.34, "r²SCAN_gap_with_the_coupling_eV": 1.31, "valence_top_at": "near k = (0, 0.19, 0.5)", "conduction_bottom_at": "zone-boundary point k = (0.5, 0, −0.5)", "valence_spin_splitting_meV": 0, "valence_spin_splitting_coefficient_α_eV_Å": 0, "conduction_spin_splitting_meV": 0, "conduction_spin_splitting_coefficient_α_eV_Å": 0}, "ground_state": {"method": "r²SCAN+rVV10", "program": "dft", "energy_above_hull_meV_per_atom": 104, "magnetic_order": "none"}, "notes_on_the_results": {"notes": ["Without the coupling, neither edge is a threefold level that lies clear of the other bands, so no split-off energy is given."]}, "run_times": {"this_property": ["r²SCAN single point (20 atoms, 18 k-points): 16 s on 4 vCPUs (AMD EPYC).", "r²SCAN single point (20 atoms, 72 k-points): 11 s on 16 vCPUs (AMD EPYC).", "r²SCAN single point with band energies, 3 runs (20 atoms, 18 k-points): from 10 s (bands at 26 k-points) to 15 s (bands at 73 k-points) on 16 vCPUs (AMD EPYC), summing to 38 s.", "r²SCAN+SOC single point with band energies (20 atoms, 18 k-points, with a search for the band edges over many further k-points): 28 s on 16 vCPUs (AMD EPYC).", "Together these used 22 vCPU-minutes."]}}